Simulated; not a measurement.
{"formula": "In2GeS4", "space_group": "Pnma", "property": "point defect", "of": {"defect": "interstitial H"}, "method": {"name": "DD-RSH-CAM supercell at one k-point, with the atoms held where r²SCAN left them after a search in PBEsol, and corrected for its size", "program": "VASP 6.6.1, with our DFT code for the band gap and the permittivities, and pydefect 0.10.1 for the correction", "known_error": "Hydrogen's levels were 0.13 eV from measured ones on average in eight semiconductors."}, "notes": ["Charges from +1 to −1 were calculated, in a supercell of 84 atoms whose images lie 11.7 Å apart. There, at one mean-value k-point, away from Γ, VASP relaxed twelve defect structures with PBEsol, and then, with r²SCAN, the best at each charge that the defect held. A relaxation stops, often at its first step in the second functional, once it is predicted to gain under 4 meV more in the first or 8 meV in the second, and that gain is counted. One that runs out of steps may have up to 50 meV left. The size correction (after Kumagai and Oba) uses a static permittivity of 13 to 21 by axis.", "Only its likeliest places were calculated, so a lower one may have been missed. Only the nearest neighbours are listed, so longer bonds may be left out."], "values": {"host_band_gap_eV": 1.43, "stable_charges": [1, -1], "transition_levels": [{"charges": "+1/-1", "above_valence_band_eV": 1.26, "below_conduction_band_eV": 0.17}]}, "structure": {"cell": {"a": 12.707, "b": 3.891, "c": 12.839}, "sites": [["In", "4c", 0.0711, 0.25, 0.0955], ["In", "4c", 0.1247, 0.25, 0.6371], ["Ge", "4c", 0.3189, 0.25, 0.8662], ["S", "4c", 0.0889, 0.25, 0.4478], ["S", "4c", 0.265, 0.25, 0.1877], ["S", "4c", 0.3803, 0.25, 0.4741], ["S", "4c", 0.4673, 0.25, 0.7421]], "relaxed_in": "r²SCAN", "starting_structure": "a guess, made by putting other elements into another crystal's structure, and relaxing or resizing it with learned potentials"}, "ground_state": {"method": "r²SCAN", "program": "our DFT code", "energy_above_hull_meV_per_atom": 43, "magnetic_order": "none"}, "notes_on_the_results": {"notes": ["VASP then ran DD-RSH-CAM on three of the defect's structures and on the perfect cell, with the atoms held. Those are the states that were stable in r²SCAN or might become so, and the hybrid hasn't tested any other charge. The valence-band top is the perfect cell's highest level, moved by r²SCAN's step from its k-point to the true top, and the gap of 1.4 eV is DD-RSH-CAM's by our DFT code. DD-RSH-CAM's share of exact exchange falls from 100% at short range to 12% at long range, which is the inverse of the crystal's electronic permittivity, and is half way between at 0.4 Å.", "As the Fermi level rises through the gap, the defect's charge goes from +1 to −1. (+1/−1) lies 1.26 eV above the valence-band top and 0.17 eV below the conduction-band bottom. It takes more than one electron at once (negative U), and there the charge 0 lies 0.16 eV higher by a hydrogen-like estimate.", "Counting from the valence-band top, the study from r²SCAN's energies, in HSE06's gap of 1.3 eV, has (+1/−1) at 1.08 eV. That puts (+1/−1) 0.21 eV below HSE06's conduction-band bottom.", "At a charge of +1, it has 1 S at 1.36 Å. At a charge of −1, it has 1 Ge at 1.55 Å.", "The remaining notes are on the crystal's structure and ground state.", "At its size, the gap in r²SCAN is typically 20 to 40% too narrow, by our tests, and can be under half the real one."]}, "run_times": {"this_property": ["Our DFT code, r²SCAN DFPT permittivity and Born charges with their ground state (28 atoms, 40 k-points, 176-point k-mesh for the density and further k-points of its own for the field's response): 5.2 min on 16 vCPUs (AMD EPYC).", "Our DFT code, RPA@r²SCAN dielectric matrix at one q-point with its ground state (28 atoms, 2 k-points, 2,648 empty bands, 100 eV screening cutoff): 2.6 min on 16 vCPUs (AMD EPYC).", "Our DFT code, DD-RSH-CAM single point (28 atoms, 24 k-points): 3.6 min on 32 vCPUs (AMD EPYC).", "Our DFT code, r²SCAN single point (28 atoms, 20 k-points): 21 s on 4 vCPUs (AMD EPYC).", "Our DFT code, HSE06 single point (28 atoms, 24 k-points): 3.4 min on 32 vCPUs (AMD EPYC).", "Our DFT code, r²SCAN single point with band energies (28 atoms, 32 k-points, bands at 4 k-points): 24 s on 4 vCPUs (AMD EPYC).", "Our DFT code, r²SCAN DFPT Γ-point phonons, permittivity and Born charges with their ground state (28 atoms, 40 k-points, 176-point k-mesh for the density and further k-points of its own for the field's response): 5.3 min on 16 vCPUs (AMD EPYC).", "pydefect, finite-size charge corrections, 17 runs: 2 to 4 s each on 4 vCPUs, summing to 45 s.", "Its runs, timed or not, include those on the perfect crystal, and the semilocal search for the defect's structures."]}}